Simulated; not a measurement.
{"formula": "Sr3TaAs3O", "space_group": "Pnma", "property": "electric field gradients and quadrupole couplings", "method": {"name": "r²SCAN+rVV10", "program": "dft", "known_error": "In our tests on 74 crystals, 83 quadrupole couplings of various elements lay typically 10% from the measured ones, and within 25% four times in five, though small ones can be far off."}, "notes": ["The gradients are for atoms at rest. Vzz is the tensor's principal value of largest size. A coupling is the size of eQVzz/h, for the isotope's tabulated quadrupole moment Q (Stone, IAEA, INDC(NDS)-0833, 2021). A site's number counts its element's sites in the structure's order.", "Spin–orbit coupling is left out, which can move the gradients at and beside Ta. In our tests it moved some heavy elements' by next to nothing, and Bi's in Bi₂Se₃ by over half.", "The remaining notes are on the crystal's structure and ground state.", "The gap in r²SCAN+rVV10 is typically 20 to 30% too narrow, by our tests."], "caution": "Some of these results are doubtful; see the notes after them.", "structure": {"cell": {"a": 6.392, "b": 10.68, "c": 12.94}, "sites": [["Sr", "4c", 0.2321, 0.25, 0.1287], ["Sr", "8d", 0.2471, 0.5436, 0.3717], ["Ta", "4c", 0.1584, 0.25, 0.5488], ["As", "4c", 0.2366, 0.25, 0.3642], ["As", "8d", 0.2378, 0.5481, 0.1238], ["O", "4c", 0.3657, 0.25, 0.9456]], "relaxed_in": "r²SCAN+rVV10", "starting_structure": "a measured one from the Crystallography Open Database"}, "values": {"sites": {"Sr1": {"Vzz_1e21_V_per_m2": -3.89, "asymmetry": 0.2, "isotope": "87Sr", "quadrupole_coupling_size_MHz": 28.7, "highest_NQR_line_MHz": 4.77}, "Sr2": {"Vzz_1e21_V_per_m2": -3.94, "asymmetry": 0.76, "isotope": "87Sr", "quadrupole_coupling_size_MHz": 29.0, "highest_NQR_line_MHz": 4.6}, "Ta": {"Vzz_1e21_V_per_m2": 10.8, "asymmetry": 0.86, "isotope": "181Ta", "quadrupole_coupling_size_MHz": 831, "highest_NQR_line_MHz": 164}, "As1": {"Vzz_1e21_V_per_m2": -5.53, "asymmetry": 0.3, "Vzz_axis": "towards a neighbouring Ta", "isotope": "75As", "quadrupole_coupling_size_MHz": 41.6, "highest_NQR_line_MHz": 21.1}, "As2": {"Vzz_1e21_V_per_m2": -7.54, "asymmetry": 0.42, "Vzz_axis": "towards a neighbouring Ta", "isotope": "75As", "quadrupole_coupling_size_MHz": 56.7, "highest_NQR_line_MHz": 29.2}, "O": {"Vzz_1e21_V_per_m2": 0.26, "asymmetry": 0.56, "isotope": "17O", "quadrupole_coupling_size_MHz": 0.161, "highest_NQR_line_MHz": 0.046}}}, "ground_state": {"method": "r²SCAN+rVV10", "program": "dft", "energy_above_hull_meV_per_atom": 0, "magnetic_order": "none"}, "notes_on_the_results": {"notes": ["By Löwdin's projections, As1's p orbital along the axis of Vzz holds 1.30 electrons, and the two across it 1.34 each on average; As2's p orbital along the axis of Vzz holds 1.33 electrons, and the two across it 1.35 each on average. These counts move charge from anions to cations, so they compare only between sites with like neighbours, and to about 0.03 electron. In our tests an imbalance of under 0.2 electron followed the gradient poorly.", "Where the asymmetry is near 1, Vzz's sign and axis say little."]}, "run_times": {"this_property": ["r²SCAN+rVV10 single point with electric field gradients (32 atoms, 54 k-points): 32 s on 16 vCPUs (AMD EPYC).", "r²SCAN+rVV10 single point (32 atoms, 54 k-points): 42 s on 16 vCPUs (AMD EPYC).", "Together these used 20 vCPU-minutes."]}}